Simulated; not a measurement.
{"formula": "HoPtSb", "space_group": "F-43m", "property": "Mössbauer parameters", "of": {"nucleus": "121Sb"}, "method": {"name": "r²SCAN", "program": "our DFT code", "known_error": "In our tests its isomer shifts missed 16 measured ones by 0.5 mm/s on average, and its quadrupole couplings missed 83 measured ones of various elements, three of them Sb's, by 10% in the median."}, "notes": ["The parameters are for atoms at rest. Velocities are for the γ ray of 37.13 keV.", "The isomer shift is against InSb, from the density at the nucleus by a straight line that is fitted to the measured shifts of 16 sites. In our tests that line put InSb itself at +0.47 mm/s, and not at zero. How well it ranks similar crystals hasn't been tested. Any hyperfine field from the 4f moments of Ho is left out.", "The values leave out spin–orbit coupling.", "The remaining notes are on the crystal's structure and ground state.", "Ho is calculated as trivalent, with its 4f electrons held in the core, so their moment and levels are left out. Its PAW file is pslibrary's, regenerated with an added f projector that was set by agreement with VASP.", "The ground state's band edges weren't searched for again with spin–orbit coupling, so its gap with that may be too wide. The ground state's two gaps alone don't show whether spin–orbit coupling has inverted the bands.", "With spin–orbit coupling a gap in r²SCAN is usually too narrow, unless the bands are inverted, so it needn't be nearer the real one than the gap without.", "The ground state's values with spin–orbit coupling are our DFT code's without it, plus the changes that VASP finds in r²SCAN, since our DFT code can't add it with our PAW files that hold 4f electrons in the core."], "caution": "The crystal's structure or ground state is in some doubt; see the notes after the results.", "structure": {"cell": {"a": 6.548}, "sites": [["Ho", "4a", 0, 0, 0], ["Pt", "4c", 0.25, 0.25, 0.25], ["Sb", "4b", 0.5, 0.5, 0.5]], "relaxed_in": "r²SCAN", "starting_structure": "a calculated one from the Materials Project"}, "values": {"sites": {"Sb": {"isomer_shift_mm_per_s": 1.59, "quadrupole_coupling_mm_per_s": 0}}}, "ground_state": {"method": "r²SCAN", "program": "our DFT code", "energy_above_hull_meV_per_atom": 0, "magnetic_order_without_4f_moments": "none"}, "notes_on_the_results": {"notes": ["By Löwdin's projections, Sb's valence shell holds 1.55 s and 3.68 p electrons. These counts move charge from anions to cations, so they compare only between sites with like neighbours, and to about 0.03 electron. In a few test crystals an s electron was worth about −19 mm/s of shift, and a p electron +1.", "The remaining notes are on the crystal's structure and ground state.", "Without spin–orbit coupling, a narrow gap in r²SCAN of a compound of Sb, Te, Hg or Tl can be too wide as well as too narrow."]}, "run_times": {"this_property": ["Our DFT code, r²SCAN single point with electric field gradients (3 atoms, 8×8×8 k-mesh): 5 s on 4 vCPUs (AMD EPYC).", "Our DFT code, r²SCAN single point (3 atoms, 8×8×8 k-mesh): 4 s on 4 vCPUs (AMD EPYC).", "Together these used 36 vCPU-seconds."]}}